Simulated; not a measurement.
{"formula": "Er2CdS4", "space_group": "Fd-3m", "property": "a U for most anions' p and metals' d shells, and the gap", "method": {"name": "ACBN0, starting from the crystal as relaxed in r²SCAN", "program": "Octopus 16.4; Quantum ESPRESSO 7.5", "run_in": "PBEsol+U by ACBN0", "as_run": ["Octopus calculated a U, less its J, for each shell below, from its own orbitals and occupations by ACBN0, self-consistently in PBEsol, without spin or spin–orbit coupling and with no atom moved."], "by_quantity": ["band gap: PBEsol with ACBN0's U's"], "in_general": "ACBN0 gives most anions' p shells and most metals' filled or filling d shells a U, from their Hartree–Fock energy, self-consistently in PBEsol without spin–orbit coupling. Its orbitals aren't orthogonalised, which can change gaps by 1 eV. A magnet starts from its ground state's order, and its orbitals' states aren't searched. On 67 crystals, four magnetic, our tests missed measured gaps by 0.5 eV on average, and by up to 2.4. Octopus calculates the U's and the bands, and Quantum ESPRESSO checks the gap with the same U's. Our own scripts read the gaps from them.", "caveats": ["Our PAW files hold the 4f electrons of Er in the core, as those of a trivalent ion, so its 4f moments and levels are left out unless a method treats that shell by name."]}, "notes": ["Octopus calculated a U, less its J, for each shell below, from its own orbitals and occupations by ACBN0, self-consistently in PBEsol, without spin or spin–orbit coupling and with no atom moved.", "Hubbard U: Cd 4d 6.91 and S 3p 5.03 eV. No other shell gets one. A state counts towards a U by its share on that shell, so the U is smaller, often by half, where the shell's band mixes with another.", "The band edges were sought on the k-mesh, and at the ground state's own edges and nearest valleys.", "The 4f electrons of Er are held in the core, so their levels are left out of the gap.", "The pseudopotential of Er was made with PBE."], "structure": {"origin_choice": 2, "cell": {"a": 11.155}, "sites": [["Er", "16c", 0, 0, 0], ["Cd", "8b", 0.375, 0.375, 0.375], ["S", "32e", 0.2425, 0.2425, 0.2425]], "relaxed_in": "r²SCAN", "starting_structure": "a measured one from the Crystallography Open Database"}, "values": {"band_gap_by_ACBN0_in_eV": 2.38, "mean_U_of_the_most_electronegative_anion's_p_shell_by_ACBN0_in_eV": 5.0}, "notes_on_the_results": {"notes": ["Band gap: those U's give 2.38 eV (Quantum ESPRESSO, which checks it, gives 2.42 eV). It is direct. In plain PBEsol, on the same structure, the gap is 0.98 eV."]}, "run_times": {"this_calculation": ["Octopus, PBEsol ACBN0 self-consistent DFT+U ground state with a second run without U (14 atoms, 2×2×2 k-mesh, 46×46×46 real-space grid): 36 min on 16 vCPUs (AMD EPYC)."]}}